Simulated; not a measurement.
{"material": "amorphous SiO₂/largely crystalline HfO₂ with an oxide layer of Be", "family": "dipole layers between amorphous silica and largely crystalline hafnia", "design": {"dopant": "Be", "codopant": null, "share": 50}, "added_cations_1e14_per_cm2": {"Be": 7.26}, "method": "Learned potentials made this structure. NEP89 quenched the two films, and PET-MAD relaxed them, and then, with every mass set to 25 u, melted the middle of the stack at 5000 K, held it at 3200 K for 4.5 ps, cooled it to 1400 K in 9 ps and then to 100 K, and relaxed it. r²SCAN at 500 eV (PAW, Γ point, dipole correction) then relaxed it for up to 12 steps, towards 0.12 eV/Å. Atoms tagged 0 stayed where the potentials put them, and those tagged 2 moved as one body. The undoped stacks' and crystalline oxides' values were calculated beforehand in the DFT code, with the same PAW files. A threshold shift is the vacuum step of a blank, which is the same stack with a layer of HfO₂, less this stack's.", "check_against_measurements": "This method missed its check: for six elements, differences between mean shifts were 0.32 V off, where 0.25 was allowed and predicting no change gives 0.44. That supports a large change's direction, and not its size. The other quantities are unchecked. No measured shift was compared for Be.", "limits": "There is no silicon channel, gate metal or fixed charge, and the layer was put at the interface by hand. The potentials have no explicit long-range electrostatics. PET-MAD's energies favour large dipoles more than r²SCAN's do, so it probably exaggerates differences between layers. The slab's free faces can set its gap. The melt's height is fixed by an assumed volume for each oxide, which the added thickness mostly repeats.", "note": "This is one small glass. Its step scatters from glass to glass by 0.6 to 1.2 V, depending on the layer, so only the mean of many is a prediction. A state's shares are as the DFT code divides it among the atoms, and another division would give other shares.", "zero_of_the_shifts": "The blank only adds HfO₂ to HfO₂, which should shift nothing, yet its vacuum step lies 0.26 ± 0.05 V from that of the stack with no layer, for an unknown cause. So the zero of these shifts is unsure by about that much, and those from the blank were mostly more negative than the measured ones.", "threshold_shift_of_all_cells_V": {"mean": 0.151, "standard_error": 0.078, "cells": 127, "mean_from_the_stack_with_no_layer": 0.411}, "r2SCAN": {"vacuum_step_hafnia_less_silica_eV": -2.22, "slab_gap_eV": 3.391, "highest_filled_state_shares": {"O": 0.93, "Si": 0.03, "Hf": 0.01, "Be": 0.03}, "lowest_empty_state_shares": {"O": 0.4, "Si": 0.0, "Hf": 0.6, "Be": 0.0}, "threshold_shift_V": 0.727, "largest_force_left_eV_per_angstrom": 0.064, "dopants": {"Be": {"effective_coordination_number": 3.05, "oxygen_bond_angstrom": 1.575, "share_of_its_oxygens_on_Si": 0.47, "share_of_its_oxygens_on_Hf": 0.53}}, "Si_O_Si_bridges": 43, "oxygens_on_one_Si": 10, "O_O_bonds": 0}, "HSE06_on_that_structure": {"vacuum_step_hafnia_less_silica_eV": -2.384, "slab_gap_eV": 4.444}, "structure_from_the_learned_potentials": {"cell_angstrom": [10.5, 10.5, 28.0], "elements": "O Si Si O O Si Si O O Si O O Si O O O O O Si O O O O O O O O O Si O O Si O O O Si Si O O O Si O O O Si O O Si O O Si Si Si O Si O O O O Si O O Si Si Si O Si Si O O O O Hf Hf O Hf Hf O O O Hf Hf O O O O O O O O O O Hf O O O Hf Hf Hf O O O O O O Hf O Hf O O O O O O O O O Hf Hf Hf O O O Hf O O O Hf O O Hf Hf Hf O O Hf O O Hf O O Hf O Hf O Be O O O Be Be O Be Be O Be O O Be Be", "tags": "1000101111101001001100001010101011101111000010000101110001101010001001101211121122121222121222211212211122211212112222212111111212112122221111221111111111111111", "positions_angstrom": [[10.271, 0.195, 10.102], [2.773, 7.508, 6.35], [5.548, 6.995, 7.154], [3.584, 1.217, 8.095], [1.934, 0.065, 11.654], [3.217, 6.475, 8.86], [10.176, 5.024, 10.98], [2.812, 2.624, 12.64], [4.175, 10.352, 10.088], [3.498, 10.156, 11.515], [8.115, 2.413, 9.64], [2.497, 7.604, 7.95], [0.756, 1.022, 11.107], [8.548, 8.969, 6.192], [0.393, 4.509, 6.929], [10.412, 1.395, 12.449], [6.854, 7.806, 7.666], [10.115, 5.268, 9.292], [5.093, 0.808, 9.18], [4.169, 0.236, 12.886], [9.142, 8.653, 8.762], [6.147, 5.694, 6.393], [2.276, 0.732, 5.963], [8.913, 0.657, 7.729], [1.504, 2.26, 10.396], [10.33, 0.14, 5.585], [1.057, 1.773, 17.082], [8.212, 4.478, 7.636], [9.548, 1.162, 13.778], [4.796, 1.503, 5.813], [9.086, 3.853, 11.366], [2.027, 4.667, 6.882], [2.787, 6.556, 10.375], [8.68, 2.465, 14.156], [5.261, 2.142, 10.033], [0.05, 9.358, 9.183], [5.165, 3.72, 9.834], [3.432, 8.564, 11.573], [6.533, 1.087, 14.638], [0.621, 8.92, 14.298], [6.69, 4.342, 7.093], [7.545, 0.778, 5.469], [4.416, 7.71, 6.198], [2.776, 3.269, 6.473], [7.082, 2.422, 13.823], [5.593, 3.934, 8.236], [2.401, 5.958, 5.915], [9.656, 5.201, 7.744], [9.346, 6.672, 7.133], [7.092, 2.267, 12.199], [8.824, 0.057, 6.197], [2.36, 3.389, 11.284], [2.082, 7.736, 11.196], [0.943, 8.406, 10.207], [1.202, 10.078, 6.29], [2.55, 5.073, 8.371], [4.798, 6.534, 8.514], [1.198, 4.538, 11.38], [3.707, 4.024, 10.499], [6.364, 1.635, 6.226], [6.47, 4.29, 10.654], [6.475, 1.238, 7.808], [7.669, 3.225, 11.0], [3.366, 1.736, 6.58], [7.773, 1.135, 8.792], [0.888, 9.844, 7.881], [1.953, 7.853, 14.122], [8.456, 7.984, 7.458], [6.737, 3.186, 5.981], [1.6, 7.245, 12.652], [6.716, 0.126, 9.637], [1.851, 8.677, 5.697], [4.515, 3.433, 18.329], [4.568, 2.268, 22.105], [9.859, 9.675, 18.7], [8.101, 3.273, 18.41], [1.264, 8.663, 18.326], [2.817, 1.119, 22.529], [4.624, 2.099, 16.655], [8.415, 6.855, 17.863], [2.815, 10.185, 21.002], [6.32, 10.184, 21.0], [9.774, 4.585, 18.798], [4.568, 3.521, 20.524], [2.499, 0.808, 14.904], [6.32, 8.811, 22.47], [9.818, 8.81, 22.482], [8.079, 8.773, 20.519], [6.152, 7.501, 18.36], [2.815, 6.372, 22.531], [6.393, 6.677, 14.981], [4.568, 0.796, 20.714], [9.815, 4.93, 21.006], [8.067, 6.049, 20.711], [6.319, 1.119, 22.528], [2.854, 9.982, 18.846], [7.932, 8.729, 18.353], [4.567, 7.518, 22.102], [2.496, 5.874, 16.958], [1.059, 8.772, 20.519], [8.07, 3.523, 20.522], [1.271, 9.818, 16.714], [4.417, 4.893, 16.766], [2.94, 2.227, 18.543], [1.067, 0.8, 20.713], [2.814, 4.932, 21.009], [4.566, 6.046, 20.716], [1.04, 3.243, 18.445], [6.45, 4.857, 18.866], [6.319, 3.56, 22.476], [2.764, 4.734, 18.839], [8.07, 0.799, 20.71], [6.345, 10.061, 18.829], [0.649, 6.965, 17.539], [1.066, 3.521, 20.526], [2.813, 8.812, 22.47], [6.317, 6.371, 22.529], [8.07, 2.266, 22.104], [6.317, 4.932, 21.006], [6.205, 4.994, 15.733], [4.568, 8.771, 20.519], [9.65, 5.83, 14.845], [3.081, 7.533, 18.01], [6.311, 0.883, 16.955], [8.515, 7.781, 13.731], [9.77, 2.041, 18.751], [8.143, 1.868, 16.87], [8.069, 7.518, 22.102], [2.096, 6.641, 15.203], [9.813, 3.558, 22.48], [9.806, 0.72, 17.158], [2.931, 0.866, 16.906], [1.064, 7.519, 22.103], [1.007, 4.481, 16.814], [9.814, 6.367, 22.531], [9.818, 10.18, 21.004], [9.817, 1.115, 22.531], [1.065, 6.047, 20.715], [4.604, 8.779, 18.4], [7.904, 4.53, 16.742], [7.993, 9.878, 16.764], [9.743, 5.648, 16.721], [2.817, 3.561, 22.481], [1.066, 2.265, 22.108], [6.265, 2.277, 18.514], [1.174, 10.285, 15.081], [6.114, 9.086, 13.896], [9.71, 6.204, 11.946], [6.264, 3.712, 14.286], [9.494, 8.916, 13.851], [3.086, 1.368, 13.513], [3.316, 8.667, 14.298], [7.038, 6.23, 18.405], [4.553, 9.384, 13.799], [4.651, 10.028, 16.841], [9.337, 6.443, 13.432], [10.356, 0.739, 15.112], [8.628, 10.291, 13.581], [7.064, 10.261, 13.949], [7.001, 7.804, 14.14]]}, "structure_after_r2SCAN": {"cell_angstrom": [10.5, 10.5, 28.0], "elements": "O Si Si O O Si Si O O Si O O Si O O O O O Si O O O O O O O O O Si O O Si O O O Si Si O O O Si O O O Si O O Si O O Si Si Si O Si O O O O Si O O Si Si Si O Si Si O O O O Hf Hf O Hf Hf O O O Hf Hf O O O O O O O O O O Hf O O O Hf Hf Hf O O O O O O Hf O Hf O O O O O O O O O Hf Hf Hf O O O Hf O O O Hf O O Hf Hf Hf O O Hf O O Hf O O Hf O Hf O Be O O O Be Be O Be Be O Be O O Be Be", "tags": "1000101111101001001100001010101011101111000010000101110001101010001001101211121122121222121222211212211122211212112222212111111212112122221111221111111111111111", "positions_angstrom": [[10.308, 0.257, 10.038], [2.773, 7.508, 6.35], [5.548, 6.995, 7.154], [3.584, 1.217, 8.095], [2.033, 0.22, 11.434], [3.217, 6.475, 8.86], [10.203, 5.117, 10.941], [2.887, 2.786, 12.469], [4.28, 10.253, 9.927], [3.569, 10.23, 11.347], [8.153, 2.465, 9.561], [2.497, 7.604, 7.95], [0.844, 1.169, 10.908], [8.548, 8.969, 6.192], [0.393, 4.509, 6.929], [10.557, 1.67, 12.238], [6.854, 7.806, 7.666], [10.115, 5.268, 9.292], [5.123, 0.85, 9.128], [4.286, 0.427, 12.643], [9.142, 8.653, 8.762], [6.147, 5.694, 6.393], [2.276, 0.732, 5.963], [8.913, 0.657, 7.729], [1.576, 2.416, 10.187], [10.33, 0.14, 5.585], [1.31, 2.311, 16.866], [8.212, 4.478, 7.636], [9.731, 1.562, 13.594], [4.796, 1.503, 5.813], [9.093, 3.98, 11.33], [2.027, 4.667, 6.882], [2.78, 6.601, 10.377], [8.841, 2.859, 13.942], [5.189, 2.165, 10.039], [0.05, 9.358, 9.183], [5.184, 3.748, 9.815], [3.448, 8.65, 11.507], [6.711, 1.454, 14.558], [0.807, 9.397, 14.134], [6.69, 4.342, 7.093], [7.545, 0.778, 5.469], [4.416, 7.71, 6.198], [2.776, 3.269, 6.473], [7.24, 2.741, 13.673], [5.593, 3.934, 8.236], [2.401, 5.958, 5.915], [9.656, 5.201, 7.744], [9.346, 6.672, 7.133], [7.168, 2.354, 12.101], [8.824, 0.057, 6.197], [2.393, 3.527, 11.137], [2.1, 7.82, 11.156], [0.944, 8.439, 10.186], [1.202, 10.078, 6.29], [2.55, 5.073, 8.371], [4.798, 6.534, 8.514], [1.215, 4.63, 11.345], [3.752, 4.18, 10.417], [6.364, 1.635, 6.226], [6.498, 4.338, 10.589], [6.475, 1.238, 7.808], [7.726, 3.31, 10.892], [3.366, 1.736, 6.58], [7.773, 1.135, 8.792], [0.888, 9.844, 7.881], [2.079, 8.266, 13.998], [8.456, 7.984, 7.458], [6.737, 3.186, 5.981], [1.587, 7.494, 12.646], [6.76, 0.189, 9.674], [1.851, 8.677, 5.697], [4.754, 4.008, 18.111], [4.815, 2.893, 21.87], [10.093, 10.272, 18.498], [8.33, 3.858, 18.184], [1.499, 9.217, 18.127], [3.064, 1.744, 22.294], [4.854, 2.647, 16.463], [8.636, 7.432, 17.608], [3.062, 10.81, 20.767], [6.567, 10.809, 20.765], [9.997, 5.171, 18.58], [4.815, 4.146, 20.288], [2.747, 1.167, 14.726], [6.567, 9.436, 22.235], [10.065, 9.435, 22.246], [8.326, 9.398, 20.284], [6.384, 8.091, 18.115], [3.062, 6.997, 22.296], [6.634, 7.024, 14.588], [4.815, 1.421, 20.479], [10.062, 5.555, 20.771], [8.314, 6.674, 20.476], [6.566, 1.744, 22.293], [3.098, 10.588, 18.606], [8.183, 9.298, 18.129], [4.814, 8.143, 21.867], [2.756, 6.409, 16.817], [1.306, 9.397, 20.284], [8.317, 4.148, 20.286], [1.46, 10.337, 16.52], [4.656, 5.445, 16.539], [3.173, 2.816, 18.339], [1.314, 1.425, 20.478], [3.061, 5.557, 20.774], [4.813, 6.671, 20.48], [1.273, 3.787, 18.229], [6.694, 5.466, 18.638], [6.566, 4.185, 22.241], [3.021, 5.325, 18.646], [8.317, 1.424, 20.475], [6.592, 10.652, 18.599], [0.865, 7.51, 17.432], [1.313, 4.146, 20.291], [3.06, 9.437, 22.235], [6.564, 6.996, 22.294], [8.317, 2.891, 21.869], [6.564, 5.558, 20.77], [6.429, 5.416, 15.45], [4.816, 9.396, 20.284], [9.885, 6.35, 14.67], [3.318, 8.121, 17.794], [6.542, 1.434, 16.78], [8.745, 8.205, 13.435], [10.011, 2.624, 18.52], [8.366, 2.426, 16.67], [8.316, 8.143, 21.866], [2.176, 7.118, 15.125], [10.06, 4.183, 22.245], [10.042, 1.281, 16.94], [3.169, 1.406, 16.71], [1.311, 8.144, 21.868], [1.255, 5.02, 16.639], [10.061, 6.992, 22.296], [10.065, 10.805, 20.769], [10.064, 1.74, 22.296], [1.312, 6.672, 20.48], [4.841, 9.356, 18.175], [8.126, 5.08, 16.508], [8.259, 10.425, 16.544], [10.003, 6.208, 16.536], [3.064, 4.186, 22.246], [1.314, 2.89, 21.873], [6.498, 2.88, 18.312], [1.384, 10.755, 14.916], [6.31, 9.464, 13.724], [9.779, 6.375, 11.802], [6.441, 4.055, 14.076], [9.697, 9.343, 13.675], [3.272, 1.58, 13.295], [3.496, 8.988, 14.144], [7.256, 6.818, 18.111], [4.742, 9.696, 13.636], [4.896, 10.571, 16.609], [9.541, 6.84, 13.236], [10.609, 1.26, 14.91], [8.809, 10.692, 13.513], [7.251, 10.636, 13.852], [7.233, 8.197, 13.815]]}, "run_times": ["melt and quench of 2 cells with the learned potential PET-MAD, 64 runs (160 atoms): 2,552 to 5,423 s each on 4 vCPUs (AMD EPYC, Intel Xeon).", "r²SCAN relaxation, 127 runs (160 atoms): 100 to 763 s each on 16 vCPUs (AMD EPYC, Intel Xeon).", "HSE06 single point, 4 runs (160 atoms): 381 to 795 s each on 16 vCPUs (AMD EPYC, Intel Xeon)."]}